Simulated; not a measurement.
{"formula": "HgGa2S4", "space_group": "I-4", "property": "formation and cohesive energy", "units": {"formation energy": "eV per atom", "cohesive energy": "eV per atom"}, "notes": ["The measured volume is a single paper's, mostly at room temperature, and other papers' can differ from it by 1 or 2%.", "These energies are for 0 K, without zero-point motion, and without spin–orbit coupling unless their method names it.", "The starting structure is a measured one from the Crystallography Open Database, with 7 atoms in the primitive cell.", "A method without structure_from relaxed the crystal itself. Its time sums all of its runs on this crystal, with any search of magnetic orders. A method with structure_from starts from that ground state, whose runs its time leaves out, and so does one with relaxed_again_from, which then relaxes the crystal by its own method. Runs on elements and free atoms, which many crystals share, are mostly left out too. Machines differ, so like runs' times can differ severalfold. K-points are counted before symmetry."], "calculated": {"the local density approximation": [{"method": "LDA", "program": "our DFT code", "notes": ["Its PAW files were made for PBE, and in tests two programs' LDA formation energies typically differed by 0.01 eV per atom, and by 0.02 in oxides."], "values": {"formation energy": -0.587}, "volume_above_measured_percent": -3.8, "vCPU_hours": 0.044, "longest_run": "Our DFT code, LDA relaxation (7 atoms, 4×4×4 k-mesh, 6 steps): 11 s on 4 vCPUs (AMD EPYC)"}], "GGAs": [{"method": "BLYP", "program": "our DFT code", "values": {"formation energy": -0.506}, "volume_above_measured_percent": 14.6, "vCPU_hours": 0.043, "longest_run": "Our DFT code, BLYP single point with band energies (7 atoms, 4×4×4 k-mesh, bands at 62 k-points): 13 s on 4 vCPUs (AMD EPYC)"}, {"method": "PBE", "program": "VASP 6.6.1", "values": {"formation energy": -0.547}, "volume_above_measured_percent": 6.8, "notes_on_the_results": {"notes": ["Its formation energy is from simple cubic Hg (space group Pm-3m, not its usual form), α-Ga (space group Cmce) and orthorhombic S₈ (space group Fddd)."]}}, {"method": "PBE", "program": "our DFT code", "values": {"formation energy": -0.552}, "volume_above_measured_percent": 6.7, "vCPU_hours": 0.037, "longest_run": "Our DFT code, PBE single point with band energies (7 atoms, 4×4×4 k-mesh, bands at 80 k-points): 8 s on 4 vCPUs (AMD EPYC)"}, {"method": "PBEsol", "program": "our DFT code", "values": {"formation energy": -0.575}, "volume_above_measured_percent": 0.0, "vCPU_hours": 0.043, "longest_run": "Our DFT code, PBEsol relaxation (7 atoms, 4×4×4 k-mesh, 6 steps): 13 s on 4 vCPUs (AMD EPYC)"}, {"method": "PBEsol", "program": "VASP 6.6.1", "values": {"formation energy": -0.569}, "volume_above_measured_percent": 0.1}, {"method": "revPBE", "program": "our DFT code", "values": {"formation energy": -0.484}, "volume_above_measured_percent": 10.9, "vCPU_hours": 0.044, "longest_run": "Our DFT code, revPBE relaxation (7 atoms, 4×4×4 k-mesh, 6 steps): 13 s on 4 vCPUs (AMD EPYC)"}, {"method": "RPBE", "program": "our DFT code", "values": {"formation energy": -0.474}, "volume_above_measured_percent": 12.4, "vCPU_hours": 0.043, "longest_run": "Our DFT code, RPBE relaxation (7 atoms, 4×4×4 k-mesh, 6 steps): 12 s on 4 vCPUs (AMD EPYC)"}], "GGAs with dispersion forces": [{"method": "BEEF-vdW", "program": "VASP 6.6.1", "values": {"formation energy": -0.524}, "volume_above_measured_percent": 8.6, "notes_on_the_results": {"notes": ["Its formation energy is from fcc Hg (space group Fm-3m, not its usual form; BEEF-vdW hardly binds mercury, so this is a much expanded insulator, and not the metal), α-Ga (space group Cmce) and orthorhombic S₈ (space group Fddd)."]}}, {"method": "optB86b-vdW", "program": "VASP 6.6.1", "values": {"formation energy": -0.575}, "volume_above_measured_percent": 1.8}, {"method": "optB88-vdW", "program": "VASP 6.6.1", "values": {"formation energy": -0.584}, "volume_above_measured_percent": 3.9}, {"method": "PBE+D3", "program": "our DFT code", "values": {"formation energy": -0.583}, "volume_above_measured_percent": 0.7, "vCPU_hours": 0.047, "longest_run": "Our DFT code, PBE+D3 single point with band energies (7 atoms, 4×4×4 k-mesh, bands at 80 k-points): 13 s on 4 vCPUs (AMD EPYC)"}, {"method": "rev-vdW-DF2", "program": "VASP 6.6.1", "values": {"formation energy": -0.574}, "volume_above_measured_percent": 2.3}, {"method": "revPBE+D3", "program": "our DFT code", "values": {"formation energy": -0.592}, "volume_above_measured_percent": -1.5, "vCPU_hours": 0.042, "longest_run": "Our DFT code, revPBE+D3 single point with band energies (7 atoms, 75 k-points, bands at 80 k-points): 13 s on 4 vCPUs (AMD EPYC)"}, {"method": "rVV10", "program": "VASP 6.6.1", "values": {"formation energy": -0.56}, "volume_above_measured_percent": 5.1}, {"method": "vdW-DF-cx", "program": "VASP 6.6.1", "values": {"formation energy": -0.57}, "volume_above_measured_percent": 0.1}, {"method": "vdW-DF2", "program": "VASP 6.6.1", "values": {"formation energy": -0.528}, "volume_above_measured_percent": 13.9}, {"method": "vdW-DF3-opt2", "program": "VASP 6.6.1", "values": {"formation energy": -0.574}, "volume_above_measured_percent": 1.5}], "meta-GGAs": [{"method": "LAK", "program": "VASP 6.6.1", "values": {"formation energy": -0.676}, "volume_above_measured_percent": 7.3}, {"method": "MS2", "program": "VASP 6.6.1", "values": {"formation energy": -0.582}, "volume_above_measured_percent": 3.0}, {"method": "OFR2", "program": "VASP 6.6.1", "notes": ["In our tests this functional took one or more elements, which it isn't run on, to energies that seem too low by over 0.1 eV per atom. A compound could do the same."], "values": {"formation energy": -0.606}, "volume_above_measured_percent": 0.7}, {"method": "revTPSS", "program": "VASP 6.6.1", "notes": ["In our tests this functional took one or more elements, which it isn't run on, to energies that seem too low by over 0.1 eV per atom. A compound could do the same."], "values": {"formation energy": -0.541}, "volume_above_measured_percent": 3.3}, {"method": "r²SCAN", "program": "our DFT code", "values": {"formation energy": -0.677, "cohesive energy": 3.24}, "volume_above_measured_percent": 3.0, "vCPU_hours": 0.056, "longest_run": "Our DFT code, r²SCAN relaxation (7 atoms, 4×4×4 k-mesh, 4 steps): 11 s on 4 vCPUs (AMD EPYC)"}, {"method": "r²SCAN", "program": "VASP 6.6.1", "values": {"formation energy": -0.674, "cohesive energy": 3.22}, "volume_above_measured_percent": 3.0}, {"method": "r²SCAN", "program": "ABINIT 10.8.3", "values": {"formation energy": -0.678}, "volume_above_measured_percent": 3.1}, {"method": "r²SCAN+D3", "program": "our DFT code", "values": {"formation energy": -0.684}, "volume_above_measured_percent": 0.8, "vCPU_hours": 0.049, "longest_run": "Our DFT code, r²SCAN+D3 single point with band energies (7 atoms, 4×4×4 k-mesh, bands at 80 k-points): 15 s on 4 vCPUs (AMD EPYC)"}, {"method": "r²SCAN+D4", "program": "our DFT code", "values": {"formation energy": -0.683}, "volume_above_measured_percent": 1.1, "vCPU_hours": 0.052, "longest_run": "Our DFT code, r²SCAN+D4 single point with band energies (7 atoms, 4×4×4 k-mesh, bands at 80 k-points): 15 s on 4 vCPUs (AMD EPYC)"}, {"method": "r²SCAN+rVV10", "program": "our DFT code", "values": {"formation energy": -0.678, "cohesive energy": 3.41}, "volume_above_measured_percent": 0.7, "vCPU_hours": 0.048, "longest_run": "Our DFT code, r²SCAN+rVV10 single point with band energies (7 atoms, 4×4×4 k-mesh, bands at 80 k-points): 10 s on 4 vCPUs (AMD EPYC)"}, {"method": "r²SCAN-L", "program": "VASP 6.6.1", "notes": ["In our tests this functional took one or more elements, which it isn't run on, to energies that seem too low by over 0.1 eV per atom. A compound could do the same."], "values": {"formation energy": -0.637}, "volume_above_measured_percent": 3.9}, {"method": "SCAN", "program": "VASP 6.6.1", "values": {"formation energy": -0.634}, "volume_above_measured_percent": 2.0}, {"method": "r²SCAN+rVV10, corrected for spin–orbit coupling", "program": "our DFT code", "structure_from": "r²SCAN+rVV10", "spin_orbit_shift_from": {"formation energy": "r²SCAN+rVV10+SOC in our DFT code"}, "values": {"formation energy": -0.682}, "vCPU_hours": 0.011, "longest_run": "Our DFT code, r²SCAN+rVV10+SOC single point with band energies (7 atoms, 36 k-points, bands at 9 k-points): 10 s on 4 vCPUs (AMD EPYC)"}, {"method": "r²SCAN, corrected for spin–orbit coupling", "program": "our DFT code", "structure_from": "r²SCAN", "spin_orbit_shift_from": {"formation energy": "r²SCAN+SOC in our DFT code"}, "values": {"formation energy": -0.681}, "vCPU_hours": 0.013, "longest_run": "Our DFT code, r²SCAN+SOC single point with band energies (7 atoms, 36 k-points, bands at 9 k-points): 12 s on 4 vCPUs (AMD EPYC)"}], "hybrid functionals": [{"method": "B3LYP", "program": "our DFT code", "values": {"formation energy": -0.636}, "volume_above_measured_percent": 10.0, "vCPU_hours": 0.3, "longest_run": "Our DFT code, B3LYP relaxation (7 atoms, 32 k-points, 6 steps): 25 s on 16 vCPUs (AMD EPYC)"}, {"method": "HSE06", "program": "our DFT code", "values": {"formation energy": -0.669}, "volume_above_measured_percent": 4.0, "vCPU_hours": 0.31, "longest_run": "Our DFT code, HSE06 relaxation (7 atoms, 32 k-points, 5 steps): 30 s on 16 vCPUs (AMD EPYC)"}, {"method": "HSE06", "program": "VASP 6.6.1", "values": {"formation energy": -0.658}, "volume_above_measured_percent": 4.1}, {"method": "HSE06+D3", "program": "our DFT code", "values": {"formation energy": -0.69}, "volume_above_measured_percent": -1.9, "vCPU_hours": 0.2, "longest_run": "Our DFT code, r²SCAN+rVV10 single point with band energies (7 atoms, 75 k-points, bands at 80 k-points): 23 s on 4 vCPUs (AMD EPYC)"}, {"method": "HSEsol", "program": "our DFT code", "values": {"formation energy": -0.683}, "volume_above_measured_percent": -0.3, "vCPU_hours": 0.38, "longest_run": "Our DFT code, HSEsol relaxation (7 atoms, 32 k-points, 4 steps): 48 s on 16 vCPUs (AMD EPYC)"}, {"method": "PBE0", "program": "our DFT code", "values": {"formation energy": -0.679}, "volume_above_measured_percent": 3.7, "vCPU_hours": 0.29, "longest_run": "Our DFT code, PBE0 single point with band energies (7 atoms, 4×4×4 k-mesh, bands at 1 k-point): 25 s on 16 vCPUs (AMD EPYC)"}, {"method": "r²SCAN0", "program": "our DFT code", "values": {"formation energy": -0.753}, "volume_above_measured_percent": 1.9, "vCPU_hours": 0.31, "longest_run": "Our DFT code, r²SCAN0 relaxation (7 atoms, 32 k-points, 5 steps): 25 s on 16 vCPUs (AMD EPYC)"}, {"method": "r²SCANh", "program": "our DFT code", "values": {"formation energy": -0.707}, "volume_above_measured_percent": 2.7, "vCPU_hours": 0.24, "longest_run": "Our DFT code, r²SCAN single point with band energies (7 atoms, 4×4×4 k-mesh, bands at 80 k-points): 22 s on 4 vCPUs (AMD EPYC)"}, {"method": "HSE06, corrected for spin–orbit coupling", "program": "our DFT code", "structure_from": "HSE06", "spin_orbit_shift_from": {"formation energy": "r²SCAN+SOC in our DFT code"}, "values": {"formation energy": -0.673}, "vCPU_hours": 0.18, "longest_run": "Our DFT code, HSE06+SOC single point (7 atoms, 3×3×3 k-mesh): 37 s on 16 vCPUs (Intel Xeon)"}]}, "without_a_value": [{"methods": ["AM05 in VASP"], "why": "It ran, and gave no value of this that we count. Its report says: Elemental S couldn't be calculated in AM05, so there is no formation energy."}], "notes_on_the_results": {"notes_on_several_methods": [{"methods": ["RPBE", "vdW-DF2", "LAK", "r²SCAN-L"], "note": "Its formation energy is from fcc Hg (space group Fm-3m, not its usual form), α-Ga (space group Cmce) and orthorhombic S₈ (space group Fddd)."}]}}